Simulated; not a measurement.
{"subject": "3C-SiC with Zn on 6.25% of the Si sites (3.0×10²¹ cm⁻³)", "series": ["Dopants on 6.25% of the Si sites of 3C-SiC (3.0×10²¹ cm⁻³)", "Zn on Si in 3C-SiC"], "host": {"name": "3C-SiC", "space_group": "F-43m", "conventional_vectors_ang": {"a": [4.357, 0.0, 0.0], "b": [0.0, 0.0, 4.357], "c": [0.0, -4.357, 0.0]}, "about": "Its lattice was relaxed beforehand in our DFT code, with r²SCAN.", "conduction_edge_at": "X", "valence_edge_at": "Γ"}, "cell": {"about": "One neutral dopant in a periodic cell with the undoped lattice, so the dopants form an ordered array, all of them substitutional, with no pairs, clusters or compensating defects. It doesn't show whether so much can be dissolved, or how much of it would be active in a real sample. In particular, one neutral dopant can't form a negative DX centre by taking another's electron.", "formula": "Si15C16Zn", "nearest_dopants_apart_ang": 7.5, "vectors_ang": [[-4.357, 4.357, 4.357], [4.357, -4.357, 4.357], [4.357, 4.357, -4.357]]}, "structure": {"method": "r²SCAN in VASP 6.6.1 (our patched build), on a k-mesh of 4×4×4, shifted off Γ, with our own optimiser. PBEsol first relaxed 6 starts with no symmetry in a cell of 64 atoms: the dopant on its site, with its neighbours moved out or in, with a bond broken in either of two ways, and shaken. r²SCAN then relaxed the lowest few there, each with the symmetry that it nearly had, and the best once more with no symmetry and a bond stretched. The lowest, and up to three others that might be lower at this concentration, were then relaxed in this cell. A form with less symmetry is taken only if it's lower by about 0.03 eV. In r²SCAN, a dopant whose valence differs from the replaced atom's began with a moment, and unless one is given lost it, or was lower without it. A hybrid's own relaxation, which wasn't run, might trap a carrier that this leaves free.", "site": "Si site, beside 4 C", "point_group": "-43m", "keeps_the_site's_symmetry": true, "dopant's_move_ang": 0.0, "bonds_ang": ["C 2.038", "C 2.038", "C 2.038", "C 2.038"], "moment_bohr_magnetons": 1.99, "the_replaced_atom's_bonds_ang": ["C 1.887", "C 1.887", "C 1.887", "C 1.887"], "atoms_near_the_dopant_ang": ["Zn 0.000 0.000 0.000", "C 1.177 -1.177 -1.177", "C -1.177 -1.177 1.177", "C -1.177 1.177 -1.177", "C 1.177 1.177 1.177", "Si 0.002 -2.185 2.185", "Si 0.002 2.185 -2.185", "Si -2.185 0.002 2.185", "Si 2.184 2.185 -0.002", "Si 2.184 -0.002 2.185", "Si -2.185 2.185 0.002", "Si -0.002 2.185 2.185", "Si -0.002 -2.185 -2.185", "Si 2.185 0.002 -2.185", "Si 2.185 -2.185 0.002", "Si -2.185 -0.002 -2.185", "Si -2.185 -2.185 -0.002", "C 1.080 -3.267 1.080", "C 1.080 1.080 -3.267", "C 3.267 1.080 -1.080", "C 3.267 -1.080 1.080", "C 1.080 3.267 -1.080", "C 1.080 -1.080 3.267", "C -1.080 3.267 1.080", "C -1.080 1.080 3.267", "C -1.080 -1.080 -3.267", "C -1.080 -3.267 -1.080", "C -3.267 -1.080 -1.080", "C -3.267 1.080 1.080"]}, "lattice_strain": {"method": "r²SCAN in VASP 6.6.1 (our patched build): the doped cell's stress, less the undoped cell's and corrected for the plane waves' cutoff and the forces left on its atoms, over the host's stiffness. This is the strain that would free the cell, to first order, averaged over the dopant's orientations. It includes the free carriers' own effect. The bands below are at the undoped lattice, and the gap's further change is the undoped host's under this strain, in r²SCAN.", "known_error": "Against measured lattices, for 17 dopants in Si, Ge, diamond, GaAs, GaSb and two oxides, the median error in the strain over the dopants' density was 0.25 Å³, or 9%, with every sign right, which passed our check. In those oxides, Nb's in SrTiO₃ was 1% too large, and Sn's in In₂O₃ 37% too small. It has no layered host.", "mean_linear_strain_percent": 0.467, "linear_strain_over_the_dopants'_density_ang3": 1.55, "gap's_further_change_eV": 0.009}, "bands": {"method": "Each method is a self-consistent run in VASP 6.6.1 (our patched build) on the structure above, with a Gaussian smearing of 0.08 eV and no spin–orbit coupling. Our own script unfolds its orbitals by projecting them on the host's Bloch states. A doped cell's band edge is where most of the weight of the host's edge state has gone, so the dopant's own states may lie in the gap beyond it. Where the dopant splits degenerate states, an edge or valley is the mean of those that fold onto one k-point of the cell. Changes are from the same cell with no dopant, and an edge's own shift is against the mean potential at the cores of the host's atoms beyond the dopant's neighbours. A share on an atom is that of the weight within all the atoms' spheres. Carriers count as free where over half of their orbital (or 35%, if that gives a whole number of them) lies on the host's few states nearest the edge, or nearly all on its nearest dozen, and the edge itself holds some. Two filled orbitals that share one such state evenly count as one. The plane waves reach 430 eV, with the PAW files C_GW, Si_GW and Zn_GW. Levels are from the doped cell's valence edge, and their ranges are over the k-points that were run. The dopant's own are the states with over a quarter of their weight on it, within the energies that were looked at. For these levels, an edge that isn't well defined is taken as the undoped cell's, aligned by the potential at the cores, or, in a cell with no free carriers or partly filled band, as its lowest empty level, if that is higher.", "known_error": "Which of a dopant's carriers are bound, and its own levels, weren't checked against measurements, and one dopant in a cell can't be a mixture of charge states. Mo on 6.25% of In₂O₃'s In sites has no free electrons here in HSE06, though measured Mo-doped films have 2 to 5×10²⁰ cm⁻³. In our tests on F in ZnO and Al in Si, a cutoff of 620 eV with finer grids moved the meta-GGAs' change of gap, Fermi level and mass by at most 1%. For Al in 54 atoms of Si, a finer k-mesh moved HSE06's by 3%, 1% and under 1%. The array's shape matters. For 147 dopants in two shapes of cell, scaled to one concentration, r²SCAN's change of gap differed by a median of 0.012 eV (28% of it), and for one in ten by over 0.04 eV, or more than its own size.", "HSE06, a screened hybrid": {"k_mesh": "3×3×3, through Γ", "spin": "It was started with a moment, and the array's moments are all parallel. An edge's level is the two spins' mean.", "outcome": "The dopant mixes so strongly with the host's valence band that its holes are neither clearly free nor clearly bound, so they are given no number, Fermi level or mass.", "moment_bohr_magnetons": {"in_the_dopant's_sphere": 0.17, "in_its_neighbours'": 0.72}, "undoped_gap_eV": 2.223, "conduction_edge": {"shift_eV": 0.295, "weight_kept_percent": 93, "on_the_dopant_percent": 4.5, "minority_spin_over_majority_eV": 0.032}, "valence_edge": {"note": "It isn't well defined, since the dopant spreads its weight over levels that lie well apart.", "split_in_the_minority_spin_between": [{"shift_eV": -0.407, "weight_percent": 51}, {"shift_eV": 1.082, "weight_percent": 43}]}, "impurity_bands_in_the_gap": [{"spin": "minority", "range_at_its_few_k_points_eV": [0.22, 1.08], "on_the_dopant_percent": 18, "on_its_neighbours_percent": 45, "can_hold_electrons": 1}, {"spin": "minority", "mean_eV": 0.78, "range_eV": [0.53, 1.08], "filled_percent": 10, "on_the_dopant_percent": 17, "on_its_neighbours_percent": 42, "can_hold_electrons": 2}], "energies_looked_at_eV": [-1.0, 6.0], "notes": ["Its k-mesh is too coarse to give a wide band's mean level or filling, and may part one such band into several entries."]}, "r²SCAN, a meta-GGA": {"k_mesh": "6×6×6, shifted off Γ", "spin": "It was started with a moment, and the array's moments are all parallel. An edge's level is the two spins' mean.", "outcome": "The dopant mixes so strongly with the host's valence band that its holes are neither clearly free nor clearly bound, so they are given no number, Fermi level or mass.", "moment_bohr_magnetons": {"cell": 1.86, "in_the_dopant's_sphere": 0.17, "in_its_neighbours'": 0.65}, "undoped_gap_eV": 1.72, "conduction_edge": {"shift_eV": 0.31, "weight_kept_percent": 92, "on_the_dopant_percent": 5.0, "minority_spin_over_majority_eV": 0.036}, "valence_edge": {"note": "It isn't well defined, since the dopant spreads its weight over levels that lie well apart.", "split_in_the_minority_spin_between": [{"shift_eV": -0.433, "weight_percent": 44}, {"shift_eV": 0.684, "weight_percent": 49}]}, "impurity_bands_in_the_gap": [{"spin": "minority", "mean_eV": 0.42, "range_eV": [0.15, 0.68], "filled_percent": 9, "on_the_dopant_percent": 16, "on_its_neighbours_percent": 40, "can_hold_electrons": 2}], "energies_looked_at_eV": [-0.7, 5.5]}, "TASK, a meta-GGA made for band gaps": {"k_mesh": "6×6×6, shifted off Γ", "spin": "It was started with a moment, and the array's moments are all parallel. An edge's level is the two spins' mean.", "outcome": "The dopant mixes so strongly with the host's valence band that its holes are neither clearly free nor clearly bound, so they are given no number, Fermi level or mass.", "moment_bohr_magnetons": {"cell": 0.77, "in_the_dopant's_sphere": 0.07, "in_its_neighbours'": 0.29}, "undoped_gap_eV": 1.99, "conduction_edge": {"shift_eV": 0.343, "weight_kept_percent": 93, "on_the_dopant_percent": 5.1, "minority_spin_over_majority_eV": 0.01}, "valence_edge": {"note": "It isn't well defined, since the dopant spreads its weight over levels that lie well apart.", "split_in_the_minority_spin_between": [{"shift_eV": -0.501, "weight_percent": 38}, {"shift_eV": 0.593, "weight_percent": 55}]}, "impurity_bands_in_the_gap": [{"spin": "majority", "mean_eV": 0.16, "range_eV": [-0.12, 0.39], "filled_percent": 51, "on_the_dopant_percent": 14, "on_its_neighbours_percent": 38, "can_hold_electrons": 1}, {"spin": "minority", "mean_eV": 0.3, "range_eV": [-0.01, 0.59], "filled_percent": 33, "on_the_dopant_percent": 16, "on_its_neighbours_percent": 40, "can_hold_electrons": 2}], "energies_looked_at_eV": [-0.7, 5.8]}, "LAK, a meta-GGA made for gaps and bonding": {"k_mesh": "6×6×6, shifted off Γ", "spin": "It was started with a moment, and the array's moments are all parallel. An edge's level is the two spins' mean.", "outcome": "The dopant mixes so strongly with the host's valence band that its holes are neither clearly free nor clearly bound, so they are given no number, Fermi level or mass.", "moment_bohr_magnetons": {"cell": 1.98, "in_the_dopant's_sphere": 0.19, "in_its_neighbours'": 0.7}, "undoped_gap_eV": 2.134, "conduction_edge": {"shift_eV": 0.288, "weight_kept_percent": 94, "on_the_dopant_percent": 4.7, "minority_spin_over_majority_eV": 0.008}, "valence_edge": {"note": "It isn't well defined, since the dopant spreads its weight over levels that lie well apart.", "split_in_the_minority_spin_between": [{"shift_eV": -0.415, "weight_percent": 46}, {"shift_eV": 0.765, "weight_percent": 48}]}, "impurity_bands_in_the_gap": [{"spin": "minority", "mean_eV": 0.14, "range_eV": [-0.03, 0.76], "filled_percent": 87, "on_the_dopant_percent": 21, "on_its_neighbours_percent": 44, "can_hold_electrons": 1}, {"spin": "minority", "mean_eV": 0.5, "range_eV": [0.24, 0.76], "filled_percent": 7, "on_the_dopant_percent": 17, "on_its_neighbours_percent": 41, "can_hold_electrons": 2}], "energies_looked_at_eV": [-0.7, 5.9]}}, "run_times": ["PBEsol relaxation of a doped cell in VASP, 6 runs (64 atoms): 176 to 322 s each on 8 vCPUs (AMD EPYC, Intel Xeon).", "r²SCAN relaxation of a doped cell in VASP (64 atoms): 402 s on 16 vCPUs (Intel Xeon).", "r²SCAN relaxation of a doped cell in VASP (64 atoms): 1,843 s on 32 vCPUs (AMD EPYC).", "r²SCAN relaxation of a doped cell in VASP (32 atoms): 478 s on 8 vCPUs (AMD EPYC).", "r²SCAN stress of the doped cell in VASP (32 atoms): 570 s on 8 vCPUs (Intel Xeon).", "r²SCAN stress of the undoped cell in VASP (32 atoms): 257 s on 8 vCPUs (AMD EPYC).", "r²SCAN bands of the doped cell in VASP (32 atoms): 268 s on 16 vCPUs (Intel Xeon).", "r²SCAN bands of the undoped cell in VASP (32 atoms): 124 s on 16 vCPUs (AMD EPYC).", "r²SCAN bands of the undoped cell with carriers in a uniform background in VASP (32 atoms): 122 s on 16 vCPUs (AMD EPYC).", "TASK bands of the doped cell in VASP (32 atoms): 486 s on 16 vCPUs (AMD EPYC).", "TASK bands of the undoped cell in VASP (32 atoms): 129 s on 16 vCPUs (Intel Xeon).", "TASK bands of the undoped cell with carriers in a uniform background in VASP (32 atoms): 150 s on 16 vCPUs (AMD EPYC).", "LAK bands of the doped cell in VASP (32 atoms): 249 s on 16 vCPUs (AMD EPYC).", "LAK bands of the undoped cell in VASP (32 atoms): 337 s on 8 vCPUs (AMD EPYC).", "LAK bands of the undoped cell with carriers in a uniform background in VASP (32 atoms): 338 s on 8 vCPUs (AMD EPYC).", "HSE06 bands of the doped cell in VASP (32 atoms): 1,510 s on 32 vCPUs (AMD EPYC).", "HSE06 bands of the undoped cell in VASP (32 atoms): 703 s on 32 vCPUs (AMD EPYC)."]}